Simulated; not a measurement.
{"material": "amorphous SiO₂/largely crystalline HfO₂ with an oxide layer of 75% Ca and 25% V", "family": "dipole layers between amorphous silica and largely crystalline hafnia", "design": {"dopant": "Ca", "codopant": "V", "share": 25}, "added_cations_1e14_per_cm2": {"Ca": 5.44, "V": 1.81}, "method": "Learned potentials made this structure. NEP89 quenched the two films, and PET-MAD relaxed them, and then, with every mass set to 25 u, melted the middle of the stack at 5000 K, held it at 3200 K for 4.5 ps, cooled it to 1400 K in 9 ps and then to 100 K, and relaxed it. r²SCAN at 500 eV (PAW, Γ point, dipole correction) then relaxed it for up to 12 steps, towards 0.12 eV/Å. Atoms tagged 0 stayed where the potentials put them, and those tagged 2 moved as one body. The undoped stacks' and crystalline oxides' values were calculated beforehand in the DFT code, with the same PAW files. A threshold shift is the vacuum step of a blank, which is the same stack with a layer of HfO₂, less this stack's.", "check_against_measurements": "This method missed its check: for six elements, differences between mean shifts were 0.32 V off, where 0.25 was allowed and predicting no change gives 0.44. That supports a large change's direction, and not its size. The other quantities are unchecked. No measured shift was compared for Ca. No measured shift was compared for V.", "limits": "There is no silicon channel, gate metal or fixed charge, and the layer was put at the interface by hand. The potentials have no explicit long-range electrostatics. PET-MAD's energies favour large dipoles more than r²SCAN's do, so it probably exaggerates differences between layers. The slab's free faces can set its gap. The melt's height is fixed by an assumed volume for each oxide, which the added thickness mostly repeats.", "note": "This is one small glass. Its step scatters from glass to glass by 0.6 to 1.2 V, depending on the layer, so only the mean of many is a prediction. A state's shares are as the DFT code divides it among the atoms, and another division would give other shares.", "zero_of_the_shifts": "The blank only adds HfO₂ to HfO₂, which should shift nothing, yet its vacuum step lies 0.26 ± 0.05 V from that of the stack with no layer, for an unknown cause. So the zero of these shifts is unsure by about that much, and those from the blank were mostly more negative than the measured ones.", "threshold_shift_of_all_cells_V": {"mean": -0.585, "standard_error": 0.078, "cells": 127, "mean_from_the_stack_with_no_layer": -0.326}, "r2SCAN": {"vacuum_step_hafnia_less_silica_eV": -2.085, "slab_gap_eV": 2.013, "highest_filled_state_shares": {"Si": 0.04, "O": 0.94, "Hf": 0.0, "Ca": 0.01, "V": 0.0}, "lowest_empty_state_shares": {"Si": 0.0, "O": 0.28, "Hf": 0.03, "Ca": 0.0, "V": 0.69}, "threshold_shift_V": 0.002, "largest_force_left_eV_per_angstrom": 0.107, "dopants": {"Ca": {"effective_coordination_number": 4.52, "oxygen_bond_angstrom": 2.334, "share_of_its_oxygens_on_Si": 0.43, "share_of_its_oxygens_on_Hf": 0.43}, "V": {"effective_coordination_number": 3.65, "oxygen_bond_angstrom": 1.711, "share_of_its_oxygens_on_Si": 0.12, "share_of_its_oxygens_on_Hf": 0.62}}, "Si_O_Si_bridges": 44, "oxygens_on_one_Si": 8, "O_O_bonds": 0}, "structure_from_the_learned_potentials": {"cell_angstrom": [10.5, 10.5, 29.0], "elements": "Si Si Si O O Si O Si O O O O O Si O Si O Si O O O Si O O Si O O O O O Si Si Si O Si Si O Si O O O O Si O Si O O O O O Si Si O O O Si Si O O O Si O O Si O O O O O O O O Hf O O O Hf O O O O O O O O O O O Hf Hf O O O O Hf O Hf Hf Hf Hf Hf O O O O Hf O Hf O Hf Hf O O O O Hf O O Hf O Hf Hf Hf O O Hf Hf O Hf Hf O O O O Hf O O O O O O O O O O Ca O Ca O O V V Ca O O O O O O Ca Ca O Ca", "tags": "1000001001111010101000100000111111001100000110100011111111101111011010001222122122122221111112211121212112121222112111222112211122122121112212211111111111111111111", "positions_angstrom": [[4.583, 5.102, 11.47], [4.351, 6.326, 8.85], [2.448, 8.462, 8.001], [2.838, 4.144, 6.161], [7.627, 9.33, 5.303], [5.653, 1.527, 7.75], [5.188, 0.732, 9.09], [7.677, 0.293, 5.998], [6.146, 0.677, 6.431], [9.276, 4.581, 16.288], [7.377, 7.103, 12.516], [3.896, 6.132, 10.403], [2.829, 9.558, 13.465], [7.079, 5.138, 6.103], [7.959, 9.999, 11.593], [1.261, 4.443, 6.411], [1.792, 3.996, 10.408], [0.442, 7.311, 6.352], [5.87, 6.971, 14.693], [1.574, 8.473, 6.617], [0.241, 3.421, 5.61], [9.214, 2.897, 5.926], [8.665, 4.93, 11.965], [8.537, 1.519, 5.267], [8.112, 7.9, 5.933], [5.745, 7.101, 8.691], [7.882, 7.853, 7.554], [10.353, 6.924, 7.802], [9.77, 3.73, 9.938], [0.025, 0.255, 11.756], [0.095, 7.568, 9.342], [9.297, 10.186, 10.773], [7.544, 5.947, 11.4], [0.318, 6.142, 10.104], [7.291, 6.694, 8.543], [4.309, 4.074, 6.839], [4.308, 4.733, 15.531], [6.482, 8.004, 13.474], [3.362, 9.729, 8.349], [4.557, 2.524, 7.152], [8.149, 4.062, 5.542], [8.451, 0.153, 7.415], [8.473, 1.536, 8.284], [9.688, 8.736, 10.027], [3.714, 0.22, 9.593], [7.405, 5.312, 7.695], [1.503, 8.358, 9.286], [3.285, 7.091, 7.915], [7.002, 2.208, 8.354], [9.685, 7.836, 5.499], [4.106, 9.974, 12.662], [8.969, 3.414, 11.305], [8.012, 6.564, 9.968], [4.082, 3.537, 11.343], [7.59, 2.715, 11.198], [0.514, 1.489, 12.711], [2.68, 2.776, 10.933], [9.104, 0.928, 9.662], [9.936, 2.763, 12.493], [4.376, 4.826, 8.274], [5.212, 5.374, 14.388], [6.159, 5.184, 11.107], [1.969, 2.078, 12.2], [0.57, 4.619, 9.576], [0.984, 4.418, 8.03], [2.874, 1.601, 9.8], [3.94, 9.988, 10.995], [9.368, 2.627, 7.524], [6.048, 0.292, 15.82], [7.318, 6.586, 5.369], [1.026, 5.926, 5.773], [5.529, 4.662, 5.914], [0.973, 10.002, 19.593], [3.734, 6.369, 21.911], [6.221, 1.122, 23.67], [3.734, 9.868, 21.912], [9.029, 1.227, 18.139], [6.263, 6.369, 21.713], [1.016, 6.365, 21.734], [10.288, 4.482, 20.113], [6.22, 4.62, 23.667], [3.422, 1.115, 23.731], [5.189, 9.944, 18.126], [8.661, 8.116, 23.733], [0.976, 4.615, 23.69], [6.221, 8.125, 23.663], [8.99, 2.862, 21.919], [10.482, 2.716, 17.959], [6.574, 9.709, 19.61], [1.21, 6.08, 19.649], [1.455, 5.139, 16.206], [2.27, 4.349, 19.286], [6.388, 4.313, 14.128], [6.263, 9.876, 21.709], [2.273, 6.366, 23.314], [7.79, 2.891, 18.019], [8.97, 4.56, 18.364], [6.002, 8.534, 16.335], [10.108, 1.114, 22.213], [9.207, 7.929, 18.129], [7.514, 9.867, 23.298], [2.671, 6.769, 18.565], [1.018, 9.867, 21.733], [2.459, 9.676, 18.319], [7.912, 6.269, 18.02], [2.272, 2.864, 23.313], [5.481, 7.012, 17.744], [10.105, 4.613, 22.216], [4.024, 8.645, 16.287], [7.514, 6.366, 23.3], [2.272, 9.866, 23.314], [8.99, 9.864, 21.917], [7.62, 0.893, 19.506], [5.106, 1.155, 20.083], [6.265, 2.865, 21.711], [1.105, 2.843, 19.671], [5.035, 8.122, 20.061], [10.274, 1.14, 20.064], [7.513, 2.863, 23.299], [3.421, 8.116, 23.73], [4.852, 4.618, 22.194], [6.293, 2.92, 19.528], [6.522, 6.361, 19.56], [1.018, 2.86, 21.731], [3.736, 2.867, 21.914], [3.864, 8.247, 18.289], [3.887, 1.068, 18.227], [8.734, 0.798, 16.162], [4.851, 8.12, 22.192], [4.853, 1.118, 22.193], [4.939, 2.764, 18.014], [0.977, 8.117, 23.69], [8.66, 4.613, 23.731], [7.748, 8.065, 19.888], [10.106, 8.116, 22.216], [7.593, 4.597, 19.868], [10.082, 9.911, 18.147], [7.411, 1.601, 14.02], [0.977, 1.118, 23.69], [8.663, 1.112, 23.732], [7.526, 9.058, 17.568], [8.991, 6.366, 21.921], [3.42, 4.618, 23.728], [2.999, 1.471, 16.461], [0.684, 1.27, 14.302], [6.397, 0.994, 11.377], [4.784, 0.894, 13.054], [5.094, 2.337, 14.788], [9.997, 7.59, 16.277], [5.321, 8.819, 12.774], [7.54, 0.321, 15.031], [10.462, 5.874, 15.842], [8.545, 4.007, 14.174], [7.304, 8.963, 14.556], [2.344, 1.301, 19.537], [5.135, 4.72, 19.927], [10.378, 6.13, 18.241], [0.19, 8.094, 19.942], [10.239, 5.694, 14.235], [1.246, 2.861, 15.863], [2.136, 10.038, 15.382], [4.382, 5.631, 12.984], [3.866, 4.886, 17.709]]}, "structure_after_r2SCAN": {"cell_angstrom": [10.5, 10.5, 29.0], "elements": "Si Si Si O O Si O Si O O O O O Si O Si O Si O O O Si O O Si O O O O O Si Si Si O Si Si O Si O O O O Si O Si O O O O O Si Si O O O Si Si O O O Si O O Si O O O O O O O O Hf O O O Hf O O O O O O O O O O O Hf Hf O O O O Hf O Hf Hf Hf Hf Hf O O O O Hf O Hf O Hf Hf O O O O Hf O O Hf O Hf Hf Hf O O Hf Hf O Hf Hf O O O O Hf O O O O O O O O O O Ca O Ca O O V V Ca O O O O O O Ca Ca O Ca", "tags": "1000001001111010101000100000111111001100000110100011111111101111011010001222122122122221111112211121212112121222112111222112211122122121112212211111111111111111111", "positions_angstrom": [[4.509, 5.0, 11.409], [4.351, 6.326, 8.85], [2.448, 8.462, 8.001], [2.838, 4.144, 6.161], [7.627, 9.33, 5.303], [5.653, 1.527, 7.75], [5.17, 0.753, 9.094], [7.677, 0.293, 5.998], [6.146, 0.677, 6.431], [8.996, 4.192, 16.134], [7.246, 6.969, 12.519], [3.861, 6.096, 10.387], [2.628, 9.456, 13.296], [7.079, 5.138, 6.103], [7.903, 9.956, 11.521], [1.261, 4.443, 6.411], [1.693, 3.932, 10.439], [0.442, 7.311, 6.352], [5.634, 6.735, 14.65], [1.574, 8.473, 6.617], [0.241, 3.421, 5.61], [9.214, 2.897, 5.926], [8.598, 4.846, 11.94], [8.537, 1.519, 5.267], [8.112, 7.9, 5.933], [5.745, 7.101, 8.691], [7.882, 7.853, 7.554], [10.353, 6.924, 7.802], [9.686, 3.747, 9.869], [0.01, 0.145, 11.646], [0.096, 7.551, 9.331], [9.246, 10.137, 10.705], [7.472, 5.852, 11.372], [0.308, 6.129, 10.101], [7.291, 6.694, 8.543], [4.309, 4.074, 6.839], [4.047, 4.48, 15.443], [6.241, 7.771, 13.442], [3.362, 9.729, 8.349], [4.557, 2.524, 7.152], [8.149, 4.062, 5.542], [8.451, 0.153, 7.415], [8.473, 1.536, 8.284], [9.634, 8.703, 9.947], [3.697, 0.227, 9.568], [7.405, 5.312, 7.695], [1.5, 8.35, 9.289], [3.285, 7.091, 7.915], [7.002, 2.208, 8.354], [9.685, 7.836, 5.499], [3.983, 9.829, 12.614], [8.928, 3.356, 11.234], [7.973, 6.525, 9.984], [4.031, 3.434, 11.247], [7.547, 2.646, 11.223], [0.452, 1.375, 12.603], [2.601, 2.706, 10.901], [9.108, 0.932, 9.651], [9.914, 2.668, 12.375], [4.376, 4.826, 8.274], [4.982, 5.147, 14.343], [6.092, 5.081, 11.082], [1.933, 1.968, 12.175], [0.525, 4.606, 9.563], [0.984, 4.418, 8.03], [2.79, 1.559, 9.748], [3.944, 9.985, 10.956], [9.368, 2.627, 7.524], [5.809, 0.124, 15.813], [7.318, 6.586, 5.369], [1.026, 5.926, 5.773], [5.529, 4.662, 5.914], [0.549, 9.597, 19.466], [3.25, 5.948, 21.77], [5.737, 0.701, 23.529], [3.25, 9.447, 21.771], [8.588, 0.8, 18.054], [5.779, 5.948, 21.572], [0.532, 5.944, 21.593], [9.816, 4.069, 19.974], [5.736, 4.199, 23.526], [2.937, 0.694, 23.589], [4.784, 9.547, 17.97], [8.177, 7.695, 23.592], [0.491, 4.194, 23.549], [5.737, 7.704, 23.522], [8.506, 2.441, 21.777], [10.017, 2.302, 17.852], [6.135, 9.3, 19.492], [0.776, 5.657, 19.522], [1.188, 4.759, 16.229], [1.807, 3.924, 19.15], [6.159, 4.088, 14.112], [5.778, 9.454, 21.568], [1.788, 5.945, 23.172], [7.362, 2.472, 17.862], [8.537, 4.153, 18.196], [5.617, 8.327, 16.252], [9.624, 0.692, 22.072], [8.821, 7.534, 18.009], [7.029, 9.446, 23.157], [2.271, 6.364, 18.507], [0.533, 9.446, 21.591], [2.079, 9.269, 18.257], [7.511, 5.888, 17.878], [1.788, 2.443, 23.172], [5.11, 6.692, 17.604], [9.621, 4.192, 22.075], [3.624, 8.318, 16.128], [7.029, 5.945, 23.159], [1.788, 9.445, 23.173], [8.506, 9.443, 21.775], [7.149, 0.513, 19.415], [4.628, 0.746, 19.945], [5.781, 2.444, 21.569], [0.638, 2.434, 19.545], [4.569, 7.736, 19.921], [9.802, 0.722, 19.934], [7.029, 2.442, 23.158], [2.936, 7.695, 23.588], [4.368, 4.197, 22.053], [5.852, 2.509, 19.369], [6.081, 5.963, 19.403], [0.534, 2.439, 21.59], [3.252, 2.446, 21.773], [3.449, 7.824, 18.118], [3.432, 0.65, 18.133], [8.518, 0.406, 16.041], [4.367, 7.699, 22.051], [4.369, 0.697, 22.052], [4.526, 2.344, 17.854], [0.492, 7.696, 23.549], [8.175, 4.192, 23.59], [7.289, 7.643, 19.786], [9.622, 7.695, 22.074], [7.137, 4.193, 19.689], [9.697, 9.51, 18.022], [7.228, 1.44, 13.986], [0.493, 0.696, 23.549], [8.179, 0.691, 23.591], [7.157, 8.746, 17.512], [8.506, 5.944, 21.78], [2.935, 4.196, 23.587], [2.527, 1.108, 16.418], [0.48, 1.066, 14.177], [6.323, 0.943, 11.44], [4.723, 0.668, 13.139], [4.842, 2.16, 14.863], [9.667, 7.214, 16.195], [5.083, 8.564, 12.719], [7.258, 0.106, 14.941], [10.205, 5.513, 15.79], [8.287, 3.706, 14.01], [6.991, 8.768, 14.529], [1.872, 0.893, 19.428], [4.675, 4.312, 19.782], [9.972, 5.708, 18.102], [-0.267, 7.675, 19.798], [10.104, 5.366, 14.179], [0.803, 2.511, 15.833], [1.768, 9.716, 15.173], [4.215, 5.47, 12.926], [3.392, 4.478, 17.569]]}, "run_times": ["melt and quench of 2 cells with the learned potential PET-MAD, 64 runs (163 atoms): 2,409 to 5,309 s each on 4 vCPUs (AMD EPYC, Intel Xeon).", "r²SCAN relaxation, 127 runs (163 atoms): 123 to 1,104 s each on 16 vCPUs (AMD EPYC, Intel Xeon).", "HSE06 single point, 4 runs (163 atoms): 705 to 958 s each on 16 vCPUs (AMD EPYC, Intel Xeon)."]}